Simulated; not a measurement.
{"formula": "EuGa2Se4", "space_group": "Fddd", "property": "a calculation that gave no result", "of": "relaxed structure and ground state", "method": {"name": "PBE", "program": "VASP 6.6.1", "in_general": "The crystal is relaxed with density functional theory in VASP, a plane-wave PAW code, using PBE, a GGA functional, with spin. DFT starts from a learned potential's guess (PET-MAD or PET-OMat) where that lies near the starting structure, and from the starting structure too where the guess goes far. A few collinear magnetic orders are tried wherever a moment survives, and the relaxation keeps the starting symmetry unless such an order lowers it. All this is at 0 K, for perfectly ordered crystals, without zero-point energy, spin–orbit coupling, a Hubbard U or long-range dispersion forces. VASP gives the energies, forces and stresses, and our own optimiser moves the atoms and the cell, with the stress corrected for the finite cutoff."}, "notes": ["Its times may leave out other runs that it had begun."], "structure": {"relaxed_in": null, "starting_structure": "a measured one from the Crystallography Open Database", "before_relaxation": {"space_group": "Fddd", "origin_choice": 2, "cell": {"a": 12.736, "b": 21.336, "c": 21.579}, "sites": [["Eu", "8a", 0.125, 0.125, 0.125], ["Eu", "8b", 0.125, 0.125, 0.625], ["Eu", "16g", 0.125, 0.125, 0.3731], ["Ga", "32h", 0.0842, 0.3044, 0.2498], ["Ga", "32h", 0.1233, 0.2614, 0.7506], ["Se", "32h", 0.0012, 0.2502, 0.3352], ["Se", "32h", 0.0014, 0.2502, 0.665], ["Se", "32h", 0.0008, 0.3432, 0.4986], ["Se", "32h", 0.0148, 0.0813, 0.751]]}}, "notes_on_the_results": {"notes": ["It was stopped before it finished."]}, "run_times": {"this_calculation": ["The learned potential PET-OMat, first guess at the structure, which DFT may not use (56 atoms): 11 s on 4 vCPUs (AMD EPYC).", "VASP, PBE single point, 10 runs (56 atoms, spin-polarised): from 14 min (4 k-points, light settings) to 2.3 h (32 k-points) on 32 vCPUs, summing to 8.5 h.", "The learned potential PET-OMat, finite-difference Hessian to precondition DFT's relaxation, 2 runs (56 atoms): 11 to 14 s each on 4 vCPUs.", "VASP, PBE relaxation, 2 runs (56 atoms, 16 k-points, spin-polarised): 1.9 h (4 steps) and 7.2 h (5 steps) on 32 vCPUs (AMD EPYC).", "VASP, PBE single point with band energies, unfinished (56 atoms, 32 k-points, spin-polarised): 10 h on 32 vCPUs (AMD EPYC).", "Together these used 883 vCPU-hours."]}}